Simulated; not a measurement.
{"step": "CH3NH2* → CH3* + NH2*", "face": "Mo₃Si(110)", "about": "Part of a network of reactions for the thermal atomic layer deposition of Mo3Si on itself. The slab was cut from the crystal at rev-vdW-DF2's lattice (a = 4.891 Å), and is 6.7 Å thick, with its lowest 44% of atoms held and Si outermost. In rev-vdW-DF2 it had the lowest surface energy of 15 endings of 5 low-index faces that aren't polar, each in its smallest cell, at chemical potentials midway between those of the film's equilibria with its two neighbouring solids. In rev-vdW-DF2's tests of this slab with Cl, CO and an adatom, a finer k-mesh than the energies' moved an energy of adsorption by up to 0.008 eV (0.5%), a wider cell (where the site was the same) by 0.005 eV (0.3%), and more held layers by 0.05 eV (3.1%), where the percentages are of those energies' mean size.", "method": "Plane-wave PAW DFT in our DFT code. rev-vdW-DF2 made the structures and vibrations, from starts that learned potentials proposed, and r²SCAN+rVV10, optB88-vdW and RPBE are single points on those structures. optB88-vdW is close kin to rev-vdW-DF2, so their agreement shows little, and RPBE has no dispersion, so it binds large fragments too weakly. A star marks what is adsorbed. Each fragment is alone in its cell on a clean face, where a film that grows is crowded and rough. Energies are electronic, with no zero-point energy unless they say so. The slab is Mo48Si24, with its lowest 32 atoms held, in a cell of 1.35 nm² by 25 Å, with a dipole correction. Its k-mesh is 2×2 shifted for structures and 3×3 shifted for energies, which are extrapolated from a Gaussian smearing of 0.2 eV. Each energy had a search for lower electronic states. rev-vdW-DF2's also tested for a magnet, and the other methods have spin only where it found one. Wavenumbers are with the slab held still, so by the reduced mass the stretch of a bond to one of its atoms is too low, by up to about half where that atom is much the lighter. Reactants and products are each at their lowest found, and apart, from runs that aren't among those timed here. Free molecules and solids were relaxed in rev-vdW-DF2 too, in cells and meshes of their own, and each method has one cutoff for them and the slab. Atoms count as bonded within 1.22 times the sum of their covalent radii plus 0.1 Å, and hollows of different stacking aren't told apart.", "search": "The learned potential PET-MAD began 18 scans and 40 guesses with the bonds half made, and refined the lowest, which it also tried at 24 other places. Another learned potential climbed from 32 copies of the lowest tops. DFT tried 4 of the lowest paths, and a lower one may exist. Moves between sites and conformers are taken to be faster than the step. One calculator jumped between all these structures, which is the likely cause of any warning on its trajectory's energy.", "known_errors": ["Against 15 barriers of small molecules on Ru, Rh, Ir and NiAl, derived from measurements (three are those of functionals that match molecular beams, one of them RPBE), the mean absolute error was 0.41 eV (46% of the mean size) in rev-vdW-DF2, 0.50 (55%) in r²SCAN+rVV10, 0.35 (39%) in optB88-vdW and 0.16 (18%) in RPBE. On average rev-vdW-DF2 put the 7 from the gas 0.56 eV (77%) too low, the 5 splittings on the surface 0.29 eV (31%) too low and the 3 recombinations 0.28 eV (22%) too high. In rev-vdW-DF2, 29 differences between them of over 0.2 eV (0.87 on average) were 58% off, and 86% had the right sign. So rev-vdW-DF2 missed our pass mark (0.2 eV and 25%, with differences under 50% off and 85% right in sign). RPBE met it. Trends between faces are barely tested. No measured case had a halogen, a precursor or a large ligand, or was on Mo or a silicide.", "A random 162 steps were searched again on PET-MAD alone, about three times as hard and from another seed. In rev-vdW-DF2 its top was over 0.1 eV lower (about 14% of a typical barrier) in 24, and that much higher in 11. Only 10 of the lower ones were converged saddles that lead to the products, and those were at most 0.5 eV lower.", "As a test of the program alone, VASP made r²SCAN+rVV10 single points on the same structures for 1099 steps of smaller fragments without spin. Its barriers differed from our DFT code's by a mean 0.004 eV (0.6% of their mean size), and by at most 0.03."], "outcome": "The top is a saddle that was converged on DFT's forces, with a negative curvature along its mode. DFT relaxations from its two sides gave the structures before and after it. Those could stop at 0.05 eV/Å, so either may be a shelf and no true minimum.", "top_above_the_reactants_eV": {"rev-vdW-DF2": 2.12, "r²SCAN+rVV10": 2.25, "optB88-vdW": 2.12, "RPBE": 2.19, "range": "0.13 eV, 6% of their mean size (0.13 eV without RPBE)"}, "top_above_the_free_molecule_eV": {"rev-vdW-DF2": 0.83, "r²SCAN+rVV10": 0.89, "optB88-vdW": 0.82, "RPBE": 1.57, "range": "0.75 eV, 73% of their mean size (0.07 eV without RPBE)", "signs": "agree"}, "reaction_energy_eV": {"rev-vdW-DF2": -0.45, "r²SCAN+rVV10": -0.5, "optB88-vdW": -0.46, "RPBE": -0.45, "range": "0.05 eV, 11% of their mean size (0.05 eV without RPBE)", "signs": "agree"}, "rates": {"about": "By transition-state theory, at kT/h over the highest in free energy of the top and the two sides, with no tunnelling, diffusion or count of equivalent paths. Where two fragments meet, a constant is per site, and is to be multiplied by both coverages. The adsorbate's atoms vibrate harmonically on a rigid slab, with imaginary modes and those under 50 cm⁻¹ raised to that, which understates the entropy of what is loosely bound.", "°C": [200, 300, 400], "forward": {"rev-vdW-DF2_zero_point_change_to_the_top_eV": -0.19, "rev-vdW-DF2_prefactor_over_the_top_at_300_°C_per_s": "9.7e+12", "log10_rate_constant_per_s": {"rev-vdW-DF2": [-7.6, -3.9, -1.3], "r²SCAN+rVV10": [-9.1, -5.1, -2.3], "optB88-vdW": [-7.7, -4.0, -1.3], "RPBE": [-8.4, -4.6, -1.9], "range": [1.5, 1.2, 1.0], "range_without_RPBE": [1.5, 1.2, 1.0]}}, "backward": {"rev-vdW-DF2_zero_point_change_to_the_top_eV": -0.06, "rev-vdW-DF2_prefactor_over_the_top_at_300_°C_per_s": "2.6e+12", "log10_rate_constant_per_s": {"rev-vdW-DF2": [-14.4, -9.6, -6.3], "r²SCAN+rVV10": [-16.3, -11.3, -7.7], "optB88-vdW": [-14.5, -9.8, -6.4], "RPBE": [-15.2, -10.3, -6.9], "range": [1.9, 1.7, 1.4], "range_without_RPBE": [1.9, 1.7, 1.4]}}, "from_the_gas": {"about": "Of an ideal gas that is trapped at every collision, and then either leaves or takes this step, on 15 sites a nm².", "collisions_per_site_and_s_at_10_Pa": [14000.0, 13000.0, 12000.0], "log10_chance_per_collision": {"rev-vdW-DF2": [-12.0, -10.4, -9.3], "r²SCAN+rVV10": [-12.6, -11.0, -9.7], "optB88-vdW": [-11.9, -10.4, -9.2], "RPBE": [-19.9, -16.9, -14.8], "range": [8.0, 6.5, 5.6], "range_without_RPBE": [0.7, 0.6, 0.5]}}}, "in_rev-vdW-DF2": {"apart": {"CH3NH2*": "N to 1 Mo", "CH3*": "C to 1 Si", "NH2*": "N to 1 Mo and 1 Si"}, "along_the_path": {"before": {"eV_against_the_top_on_the_structures_mesh": -1.86, "parting_C1–N5_Å": 1.49, "bonded": "N to 1 Si"}, "top": {"eV_against_the_top_on_the_structures_mesh": 0.0, "parting_C1–N5_Å": 2.23, "bonded": "C to 1 Mo; N to 1 Si"}, "after": {"eV_against_the_top_on_the_structures_mesh": -2.48, "parting_C1–N5_Å": 5.26, "bonded": "C to 1 Si; N to 1 Mo and 1 Si"}}, "at_the_top": {"bonds_to_the_slab_Å": {"C1–Mo(s)": [2.66], "N5–Si(s)": [1.83]}, "own_bonds_Å": {"C1–H2": 1.08, "C1–H3": 1.09, "C1–H4": 1.1, "N5–H6": 1.02, "N5–H7": 1.02}, "bader_charge_e": -0.49, "bader_charges_e": {"C1": -0.15, "H2": 0.09, "H3": 0.07, "H4": 0.04, "N5": -1.29, "H6": 0.37, "H7": 0.38}, "work_function_eV": {"clean": 4.7, "with_it": 4.14}, "d_band_centre_of_the_bonded_atoms_when_clean_eV": -0.28, "largest_move_of_a_slab_atom_Å": 0.15, "wavenumbers_cm-1": "508i 110 124 172 206 291 442 484 577 677 780 784 818 1311 1383 1494 2883 3073 3165 3356 3461", "structure_Å": "C1 0.00 0.00 1.89; H2 0.55 0.69 1.26; H3 -0.41 0.38 2.84; H4 -0.37 -0.99 1.60; N5 1.95 -1.07 1.90; H6 1.93 -1.84 2.57; H7 2.65 -0.38 2.18; Mo(s) -0.50 -0.70 -0.62; Si(s) 1.97 -1.56 0.13"}}, "notes": ["No barrier was sought between the gas and its adsorbed state."], "run_times": ["a search for a fragment's poses with the learned potential PET-MAD (79 atoms): 230 s on 16 vCPUs (Intel Xeon).", "a search for a step's saddles with the learned potential PET-MAD (79 atoms): 1,477 s on 16 vCPUs (AMD EPYC).", "rev-vdW-DF2 search for a saddle and its ends in our DFT code, with the learned potential PET-MAD choosing the steps, 2 runs (79 atoms): 594 to 685 s each on 16 vCPUs (AMD EPYC).", "rev-vdW-DF2 relaxation of a slab in our DFT code (72 atoms): 31 s on 16 vCPUs (AMD EPYC).", "rev-vdW-DF2 single point on a slab in our DFT code, with a search for lower electronic states, 3 runs (72 to 79 atoms): 15 to 277 s each on 16 vCPUs (AMD EPYC).", "r²SCAN+rVV10 single point on a slab in our DFT code, with a search for lower electronic states, 2 runs (72 to 79 atoms): 108 to 159 s each on 16 vCPUs (AMD EPYC).", "optB88-vdW single point on a slab in our DFT code, with a search for lower electronic states, 2 runs (72 to 79 atoms): 43 to 64 s each on 16 vCPUs (AMD EPYC, Intel Xeon).", "RPBE single point on a slab in our DFT code, with a search for lower electronic states, 2 runs (72 to 79 atoms): 35 to 38 s each on 16 vCPUs (AMD EPYC).", "searches for saddles and their ends with a learned potential, and not DFT (79 atoms): 23 s on one shared H100.", "rev-vdW-DF2 force constants of an adsorbate by finite differences in our DFT code, 2 runs (79 atoms): 361 to 372 s each on 16 vCPUs (AMD EPYC)."]}